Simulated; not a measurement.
{"what": "Modifying a surface, as before an etch: OH replaced by Br, on hydroxylated monoclinic ZrO₂(001), with 7.5 bridging OH per nm²", "coverage": "6 exchanges in the cell, which is 5.6 per nm², or 3/2 for each (1×1) cell of the unreconstructed face", "series": "The coverage changes, through 1, 2, 4, 6 and 8 in the cell.", "method": "Plane-wave PAW DFT in our DFT code, with a smooth cutoff centred on 570 eV, a Γ-centred 2×2 mesh, a dipole correction, and Gaussian smearing of 0.02 eV, extrapolated to zero. Slabs and gases were relaxed in r²SCAN+rVV10. RPBE, rev-vdW-DF2 and HSE06 are single points on the r²SCAN+rVV10 structures and lattice, and of those only rev-vdW-DF2 has dispersion. The cell keeps the untreated lattice, so a modified layer can be strained. Energies have no zero-point, thermal or spin–orbit terms, and none is a barrier. Each slab's energy had a search for lower electronic states, spin-polarised ones included (a lighter one in HSE06). Each gas is the lowest of a few shapes, in each functional's own lowest spin, which needn't be the measured ground state.", "starting_surface": "Zr₃₂H₁₆O₇₂, over 107.3 Å². The slab was cut from the bulk crystal, with 4 trilayers, of which the lowest is held. Water was split on it, at places that were sought with the learned potential PET-MAD and ranked in r²SCAN+rVV10. Its back has the same ending, which is held too.", "search": "Basin hopping with short anneals, on the learned potentials PET-MAD-XS and PET-MAD-S (1.6), which have no spin, tried 9,682 structures, with the added atoms on the surface, in its bonds and beneath it. The lowest structures on like materials and with other added elements were also tried here, first on a learned potential. The surface's own atoms could move, but none was added or lost beyond the exchange, which fixes only the net composition. A structure didn't count if a molecule had come off (but for a hydride that hydrogen bonds hold), if two like added atoms had bonded, if one lay among the held atoms, or if it stood over 6 Å above the starting top. DFT calculated 16 of them and relaxed 13, with PET-MAD-S choosing the optimiser's steps. The lowest in this cell needn't be the real surface's form, nor one that it can reach.", "known_errors": "This surface's values haven't been checked against measurements. On elemental metals, r²SCAN+rVV10 overbound 14 measured adatoms by a mean 12% of their bonds (0.41 eV), and RPBE erred by 5%. Against nine measured enthalpies of reactions among main-group gases, the bare electronic energies were off by a mean 2% (0.16 eV) in r²SCAN+rVV10, 8% in RPBE, 5% in rev-vdW-DF2 and 2% in HSE06. Against four of tungsten's fluorides, which also lack spin–orbit coupling, r²SCAN+rVV10 overbound by a mean 7% (0.9 eV). Removal energies haven't been checked against measurements, and aren't etch rates. They can jump by several eV between coverages, with how well the hole heals. Of about 1,600 whose remaining atoms another calculation also reached, a fifth were over 10% lower with the rest in its lowest known form. RPBE's removal energies can be far below the others'. In one test each on Si, TiN and HfO₂, relaxing the slabs in RPBE at its own volume raised them by 1, 5 and 19% (up to 0.65 eV), which closed under a fifth of that difference. A second search, twice as hard and from another seed, ended over 0.05 eV a cell above or below the first in 3 of 78 plain overlayers, and in 33 of 76 rebuilt layers. Those 33 differed by a median 3% of the mean reaction energy (0.04 eV), and four by over 10%. On the same structures and one k-point, VASP differed from our DFT code by a mean 0.7% in both 173 reaction energies (0.01 eV) and 100 removal energies (0.03 eV).", "lowest_structure_in_r²SCAN+rVV10": "The added atoms lie on the surface, and break none of its back bonds.", "reaction_energies_eV (negative is downhill)": [{"reaction": "OH(surface) + HBr(g) → Br(surface) + H₂O(g)", "mean_from_the_starting_surface": {"r²SCAN+rVV10": 0.02, "RPBE": 0.08, "rev-vdW-DF2": 0.04, "HSE06": 0.05}, "methods_on_its_sign": "too near zero to tell", "mean_from_4_to_6_in_the_cell": {"r²SCAN+rVV10": 0.16, "RPBE": 0.35, "rev-vdW-DF2": 0.19, "HSE06": 0.21}}, {"reaction": "OH(surface) + 1/2 Br₂(g) → Br(surface) + 1/2 O₂(g) + 1/2 H₂(g)", "mean_from_the_starting_surface": {"r²SCAN+rVV10": 1.98, "RPBE": 1.96, "rev-vdW-DF2": 2.02, "HSE06": 2.12}, "methods_on_its_sign": "they agree"}], "taking_off_an_atom": {"about": "The energy to take one atom of the surface into the gas, alone or with ligands from within 5 Å. PET-MAD-S ranked up to 12 unlike atoms that have enough within that reach, mostly with only their own and the nearest others, and DFT relaxed what the easiest of those left behind. That had no further search, so each value is an upper bound on its reaction's energy in this cell. A lone atom was taken from a modified site. Bonds and moves are net changes, since a like atom can drop into the hole. Only these products were tried.", "from_this_surface": [{"leaves_as": "ZrBr₄(g)", "its_unpaired_electrons_in_r²SCAN+rVV10": 0, "energy_eV": {"r²SCAN+rVV10": 3.86, "RPBE": 0.3, "rev-vdW-DF2": 3.2, "HSE06": 2.19}, "methods_on_the_sign": "they agree", "bonds_cut": {"Zr–Br": 6, "Zr–O": 4}, "net_bonds_gained_by_the_rest": {"Zr–O": 1, "Zr–Br": 1}, "its_ligands": "It had 2 of its 4 ligands, but by the net change it left 1 of those behind, and took 3 from other atoms.", "atoms_tried": 2, "largest_move_of_the_rest_Å": 1.91}]}, "the_modified_layer": {"about": "All in r²SCAN+rVV10, as means over each group. For the surface's own atoms, two numbers are the values before and after the modification. Bonds are judged by distance. A back bond joins two of the starting surface's atoms, other than H and terminal groups, and counts as broken once it's 25% longer or another atom has gone into it. ICOHP (more negative for a stronger covalent bond, and not a bond energy) and the bond order ICOBI come from our DFT code's own, still provisional projection, and compare only between bonds of the same elements. Bader's charges are left out where their basins are in doubt. Löwdin's depend on the projection, and show only trends.", "added_atoms": [{"atoms": "4 Br, bonded to 2 Zr", "height_over_those_Å": 2.04, "Bader_charge_e": -0.64, "Löwdin_charge_e": -0.27, "Br–Zr": {"length_Å": 2.777, "range_Å": [2.65, 2.92], "ICOHP_eV": -2.83, "ICOBI": 0.5}}, {"atoms": "2 Br, bonded to 1 Zr", "height_over_those_Å": 2.57, "Bader_charge_e": -0.64, "Löwdin_charge_e": -0.39, "Br–Zr": {"length_Å": 2.631, "ICOHP_eV": -3.89, "ICOBI": 0.79}}], "lowest_and_highest_added_atom_over_the_starting_top_Å": [-0.02, 0.98], "mean_distance_to_the_nearest_like_added_atom_Å": {"Br": 3.64}, "the_surface's_atoms": [{"atoms": "6 Zr, bonded to 1 Br of the added atoms", "rise_Å": -0.08, "Bader_charge_e": [2.67, 2.61], "change_of_Löwdin_charge_e": -0.11, "back_bonds_an_atom": {"before": 6.7, "kept": 5.3, "lost_in_the_exchange": 1.3}, "kept_back_bonds": {"to": "O", "length_Å": [2.158, 2.122], "ICOHP_eV": [-4.14, -4.51], "ICOBI": [0.546, 0.591]}}, {"atoms": "2 Zr, bonded to 2 Br of the added atoms", "rise_Å": -0.02, "Bader_charge_e": [2.65, 2.54], "change_of_Löwdin_charge_e": -0.16, "back_bonds_an_atom": {"before": 6.0, "kept": 4.0, "lost_in_the_exchange": 2.0}, "kept_back_bonds": {"to": "O", "length_Å": [2.136, 2.073], "ICOHP_eV": [-4.25, -5.06], "ICOBI": [0.549, 0.698]}}], "broken_back_bonds_in_the_cell": 0}, "levels_eV": {"about": "The edges are the highest filled and lowest empty levels on the mesh, from the vacuum over the top face. The whole slab's are often states of its untreated back, so the upper half's take only levels with a third or more of their weight above about the starting slab's middle, and can jump by 1 eV or more as a level crosses that share. They are a thin slab's, which may be surface states, and aren't the bulk's ionisation energy or electron affinity.", "edges": {"r²SCAN+rVV10": {"before": {"whole_slab": [-7.09, -2.69], "upper_half": [-7.09, -2.69]}, "after": {"whole_slab": [-7.21, -4.3], "upper_half": [-7.21, -4.3]}}, "HSE06": {"before": {"whole_slab": [-7.84, -2.32], "upper_half": [-7.84, -2.32]}, "after": {"whole_slab": [-7.71, -3.93], "upper_half": [-7.71, -3.93]}}}, "rise_of_the_vacuum_level_over_the_held_atoms'_potential": {"r²SCAN+rVV10": 1.53, "RPBE": 1.5, "rev-vdW-DF2": 1.4, "HSE06": 1.52}}, "other_structures": {"others_that_r²SCAN+rVV10_relaxed_to_within_0.01_to_0.2_eV_a_cell": 5, "some_with_other_sites_or_bonds (which needn't be the next lowest)": [{"r²SCAN+rVV10_energy_above_this_one_eV_a_cell": 0.31, "added_atoms": "3 Br bonded to 1 Zr; 3 Br bonded to 2 Zr. Broken bonds of the surface's own: 0."}, {"r²SCAN+rVV10_energy_above_this_one_eV_a_cell": 0.33, "added_atoms": "5 Br bonded to 2 Zr; 1 Br bonded to 1 Zr. Broken bonds of the surface's own: 2. New ones: 2."}]}, "structure": {"about": "Relaxed in r²SCAN+rVV10, in Cartesian Å, and without its 80 deepest atoms.", "cell": [[10.255, 0.0, 0.0], [0.0, 10.464, 0.0], [0.0, 0.0, 31.0]], "added": ["Br 9.71 5.64 14.53", "Br 4.60 5.67 14.52", "Br 3.04 9.17 13.84", "Br 8.22 9.15 13.83", "Br 8.17 2.20 13.53", "Br 3.06 2.21 13.53"], "others": ["H 2.16 6.37 13.67", "H 7.28 6.36 13.67", "O 2.32 6.42 12.72", "O 7.44 6.41 12.71", "O 5.72 4.33 12.03", "O 5.76 9.68 12.03", "O 0.61 4.34 12.02", "O 0.64 9.69 11.99", "Zr 4.09 5.45 11.95", "Zr 9.21 5.45 11.95", "Zr 4.08 0.12 11.85", "Zr 9.21 0.12 11.84", "Zr 6.82 8.05 11.53", "Zr 1.69 8.04 11.53", "Zr 6.74 2.86 11.37", "Zr 1.62 2.87 11.37", "O 10.21 7.01 11.24", "O 5.09 7.00 11.23", "O 0.01 1.71 11.15", "O 5.14 1.69 11.14", "O 8.40 3.97 10.57", "O 3.27 3.97 10.57", "O 3.29 9.16 10.57", "O 8.41 9.16 10.57", "O 2.80 1.21 10.31", "O 7.93 1.21 10.30", "O 2.80 6.51 10.24", "O 7.93 6.51 10.24"]}, "beyond_DFT": {"method": "The RPA is exact exchange and the random-phase approximation's correlation on PBEsol's orbitals, in our DFT code, as single points without spin on the r²SCAN+rVV10 structures, and rSE adds renormalised single excitations. The slabs have one shifted k-point, or 2×2 where that needed a large correction, and 10 Å or more of vacuum, and the response a cutoff of 200 eV, with our DFT code's own corrections for the mesh and that cutoff. A 2×2 mesh moved three such energies by at most 2%, and six with large corrections by 1 to 22% (about 0.02 eV at most). 400 eV moved three on Si(100) by about 1%. These values haven't been checked against measurements.", "k_mesh": "1×1", "reaction": "OH(surface) + HBr(g) → Br(surface) + H₂O(g)", "mean_from_the_starting_surface_eV": {"RPA": 0.01, "RPA+rSE": 0.07}, "doubts": ["rSE may overbind on a metal with an empty d shell: against 13 measured adsorptions on TiO₂ it did so by a mean 29% (0.23 eV), where the plain RPA erred by 8%."]}, "run_times": ["r²SCAN+rVV10 relaxation of the starting surface in our DFT code, with other functionals' single points (120 atoms): 1,897 s on 16 vCPUs (Intel Xeon).", "r²SCAN+rVV10 relaxations of a gas in our DFT code, with other functionals' single points, 6 runs (2 to 5 atoms): 29 to 800 s each on 8 vCPUs (AMD EPYC, Intel Xeon).", "relaxations with the treatment undone, on the learned potential PET-MAD-S (1.6): 159 s on 16 vCPUs (Intel Xeon 6975P-C).", "HSE06 single points in our DFT code, from r²SCAN+rVV10's states (120 atoms): 1,622 s on 32 vCPUs (AMD EPYC 9755).", "basin hopping on the learned potentials PET-MAD-XS and PET-MAD-S (1.6), 2 runs (114 atoms): 1,324 to 1,720 s each on 16 vCPUs (AMD EPYC).", "r²SCAN+rVV10 relaxations of a coverage's candidates in our DFT code, with other functionals' single points (114 atoms): 4,685 s on 16 vCPUs (Intel Xeon).", "relaxations with a learned potential, and not DFT, 2 runs (114 atoms): 2 to 3 s each on one shared H100.", "r²SCAN+rVV10 relaxations of the surfaces that products leave behind, in our DFT code, with other functionals' single points (109 atoms): 670 s on 16 vCPUs (AMD EPYC).", "HSE06 single points in our DFT code, from r²SCAN+rVV10's states (114 atoms): 76 s on one H100.", "the RPA on PBEsol's orbitals, in our DFT code, 3 runs (3 to 120 atoms): 14 to 50 s each on one H100.", "the RPA on PBEsol's orbitals, in our DFT code (2 atoms): 13 s on one H200."]}